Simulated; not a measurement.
{"material": "amorphous Si₆₈Ca₂₅Zr₇ oxynitride with 5% N", "nominal_atomic_percent": {"Ca": 9.23, "N": 3.15, "O": 59.91, "Si": 25.12, "Zr": 2.59}, "how_its_cells_were_made": "The learned potential PET-MAD-S 1.6 cooled 6 melts of about 100 atoms (starting temperature 3700 to 4100 K) at 82 to 90 K/ps, with its pressure corrected to DFT's, to 45% of their starting temperature, and then to 300 K in a few ps. VASP, in r²SCAN+rVV10 without spin, then relaxed each glass's atoms and volume at 0 K. Springs kept the hot anions from pairing. So fast a quench leaves more disorder than a real glass has, and the composition may really crystallise or unmix.", "cell": "Number 1 of 6. One cell's values scatter about the glass's.", "atoms_in_the_cell": {"Ca": 9, "N": 4, "O": 61, "Si": 26, "Zr": 3}, "structure": {"method": "A learned potential's quench, last relaxed in r²SCAN+rVV10 by our DFT code.", "cubic_cell_side_angstrom": 11.451, "positions_angstrom": {"Ca": [[3.76, 9.5, 7.6], [9.3, 6.67, 10.36], [10.58, 3.11, 2.71], [9.32, 3.63, 11.21], [9.79, 8.38, 7.67], [3.19, 11.09, 2.6], [2.92, 7.22, 3.09], [4.29, 3.87, 3.29], [1.11, 8.36, 9.34]], "N": [[7.98, 0.83, 6.36], [8.33, 9.46, 6.23], [2.26, 1.07, 0.21], [5.94, 9.31, 10.74]], "O": [[7.81, 3.42, 6.96], [3.14, 7.57, 8.8], [10.37, 8.69, 9.95], [1.09, 10.52, 10.58], [3.01, 0.09, 6.83], [10.7, 0.79, 2.58], [8.38, 8.61, 0.18], [3.03, 1.81, 3.14], [4.17, 5.86, 2.0], [7.39, 10.82, 1.1], [10.43, 9.65, 3.26], [3.52, 5.96, 10.88], [8.8, 10.83, 10.05], [8.47, 4.69, 9.37], [6.92, 5.74, 7.4], [6.86, 1.69, 2.46], [8.6, 3.52, 1.88], [3.02, 3.77, 1.1], [0.61, 5.45, 6.56], [3.62, 10.33, 0.46], [3.65, 10.74, 9.61], [8.35, 11.24, 3.46], [11.15, 6.52, 8.81], [10.24, 11.39, 5.15], [1.36, 9.44, 7.32], [10.31, 10.7, 7.43], [11.44, 5.47, 3.13], [11.41, 7.78, 1.73], [5.56, 6.72, 9.39], [2.45, 3.32, 10.19], [3.83, 4.91, 8.6], [10.04, 1.35, 11.24], [6.37, 8.59, 2.0], [0.55, 2.76, 0.82], [9.53, 5.42, 7.09], [2.76, 5.39, 4.37], [5.2, 3.0, 9.93], [5.85, 10.56, 6.57], [2.81, 2.48, 5.63], [8.58, 2.72, 4.35], [5.21, 1.57, 6.2], [3.55, 2.32, 8.1], [5.96, 8.18, 7.19], [6.2, 0.88, 8.5], [1.69, 6.07, 1.23], [7.64, 1.84, 10.41], [6.4, 4.04, 3.5], [1.12, 10.29, 1.87], [9.63, 1.68, 8.77], [3.99, 9.06, 3.31], [10.19, 2.51, 6.37], [6.21, 8.72, 4.66], [10.51, 5.52, 0.57], [10.38, 10.13, 0.7], [1.46, 0.3, 4.67], [8.03, 7.64, 8.8], [0.8, 2.89, 4.19], [5.38, 0.61, 10.98], [11.17, 3.8, 8.47], [0.66, 1.38, 7.76], [5.75, 10.88, 3.13]], "Si": [[11.02, 5.3, 7.79], [3.76, 3.42, 9.22], [9.0, 0.97, 10.07], [11.26, 9.36, 1.91], [9.46, 9.59, 10.87], [9.11, 10.93, 6.34], [3.17, 5.4, 0.87], [6.91, 9.29, 0.61], [4.87, 10.5, 10.8], [9.96, 11.18, 3.56], [6.08, 1.62, 9.93], [6.71, 9.21, 6.13], [5.58, 9.23, 3.28], [3.99, 6.35, 9.37], [3.64, 1.56, 6.7], [2.08, 2.74, 0.22], [2.56, 11.08, 10.84], [8.16, 4.79, 7.79], [0.09, 6.13, 1.62], [7.54, 3.1, 3.03], [6.36, 0.64, 6.89], [6.64, 7.11, 8.25], [10.83, 2.32, 7.87], [2.01, 1.79, 4.36], [7.1, 0.12, 2.5], [8.6, 2.41, 5.97]], "Zr": [[0.23, 0.54, 0.7], [0.82, 11.16, 6.61], [1.05, 4.8, 4.78]]}}, "density": {"method": "The volume that VASP's r²SCAN+rVV10 gave after the learned potential's quench.", "known_error": "It was 4% from the measured density (root mean square) in 45 oxide glasses and dense films.", "g_per_cm3": 2.65}, "thermal_conductivity": {"method": "Calculated by the harmonic theory of Allen and Feldman, in r²SCAN+rVV10 without spin, by our plane-wave PAW DFT code. That relaxed the cell's atoms again at its volume, to 0.003 eV/Å, and found its force constants by perturbation theory, at 500 eV and Γ. They were interpolated to 4×4×4 wavevectors, with the long-ranged forces of the Born charges. A mode's diffusivity sums its couplings to the others by the heat flux, and we gave that sum's delta function a Gaussian's standard deviation of 1.4 meV, which is four spacings of the lower half of the modes. The modes have Bose–Einstein statistics, and the structure is frozen at every temperature. Anharmonicity, the long free paths of sound waves, any electrons' heat and a film's interfaces are left out.", "known_error": "It usually reads low, and it failed its check on films. For about 55 bulk oxide glasses at room temperature, it gave a median 0.8 of the measured value, and 0.65 to 1.1 for eight in ten. About a quarter of those were measured as diffusivities, which we multiplied by our own heat capacities. For 19 oxide and nitride films the median was 0.8 too, but that range was 0.5 to 1.6, and it predicted the changes between one laboratory's films no better than assuming none. In–Zn and In–Ga–Zn oxides read 0.45 to 0.75, and no oxide of Hf or Zr could be checked. Other temperatures are nearly unchecked, and the cold values can be much lower still, as Si₃N₄'s was at 100 K.", "at_300_k_w_per_m_k": 0.733, "along_x_y_and_z_at_300_k_w_per_m_k": [0.767, 0.766, 0.665], "by_temperature_w_per_m_k": {"100 K": 0.387, "150 K": 0.526, "200 K": 0.62, "250 K": 0.685, "300 K": 0.733, "400 K": 0.797, "500 K": 0.837, "600 K": 0.863}}, "dielectric_response": {"method": "Perturbation theory in r²SCAN+rVV10 by our DFT code, on a shifted 2×2×2 mesh, with the ions' part from the harmonic modes at Γ. One soft mode can dominate that part in a cell.", "known_error": "These weren't themselves checked against measurements. In 356 oxide cells both constants were a median 2% above those of a method in VASP, whose static constant erred by about 25% against measured oxides. That one was 1.6 to 1.8 times too high for five of nine films with much La or Zr, and only 0.4 to 0.6 of the four highest measured constants, those of Nb₂O₅, SrTa₂O₆, LaLuO₃ and a bismuth borate.", "electronic_dielectric_constant": 2.54, "static_dielectric_constant": 6.28, "mean_born_charges_e": {"Ca": 2.35, "N": -1.93, "O": -1.75, "Si": 3.14, "Zr": 3.95}}, "run_times": ["r²SCAN+rVV10 relaxation, perturbation theory with a field and Allen–Feldman sums in our DFT code (103 atoms): 476 s on 16 vCPUs (AMD EPYC)."]}